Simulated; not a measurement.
{"formula": "Cs3NaNp3S8", "space_group": "R-3m", "property": "effective masses", "method": {"name": "r²SCAN+rVV10 without spin–orbit coupling or phonons, as the bare bands' conductivity masses, averaged over each edge's carriers at 300 K", "program": "The DFT code and BoltzTraP2 26.3.1"}, "notes": ["A carrier's mass is the harmonic mean over directions.", "The distance to the next band is the least at one k-point, among the states within 0.1 eV of the edge.", "The masses are averaged over magnetic domains.", "A density-of-states mass is that of one band with both spins which would hold as many carriers.", "The moments are held in their order, which a real crystal may have lost at 300 K. Another order, even of nearly the same energy, can halve or double a heavy mass.", "Values are capped at 50 mₑ. A heavier mass is only rough, and the interpolation's noise can make it far too light.", "In reality an actinide's 5f bands are much changed by spin–orbit coupling and by correlation, which are left out, so the figures for any edge that is made of them are only a rough guide.", "Coordinates of k are in the reciprocal axes of the conventional cell.", "The remaining notes are on the crystal's structure and ground state.", "A partly filled 5f shell has several states in r²SCAN, and a calculation can end in one that is up to 0.1 eV per atom above the lowest, with another gap and another ranking of the magnetic orders.", "The ground state's moments on neptunium are the spins alone, without the orbital moments that spin–orbit coupling brings. The real moments on neptunium, and their order, may be quite different, or they may vanish.", "r²SCAN puts the filled 5f levels of neptunium too high and the empty ones too low, so the real gap may be much wider than r²SCAN's.", "With spin–orbit coupling a gap in r²SCAN+rVV10 is usually too narrow, so it needn't be nearer the real one than the gap without.", "r²SCAN+rVV10 can choose the wrong magnetic order, or give one to a crystal that really has none."], "caution": "Some of these results are doubtful; see the notes after them.", "values": {"electron_mass_mₑ": 8.2, "electron_masses_by_direction_mₑ": {"in the ab plane": 5.7, "along c": "over 50"}, "electron_density_of_states_mass_mₑ": 5.7, "effective_density_of_conduction_states_at_300_K_per_cm3": 3.4e+20, "conduction_bottom_at": "zone-boundary point k = (0.5, 0, 0.5)", "distance_to_the_next_conduction_band_of_its_spin_eV": 0.0, "distance_to_the_conduction_bottom_of_the_other_spin_eV": 0.12, "hole_mass_mₑ": 4.3, "hole_masses_by_direction_mₑ": {"in the ab plane": 3.2, "along c": 17}, "hole_density_of_states_mass_mₑ": 3.7, "effective_density_of_valence_states_at_300_K_per_cm3": 1.8e+20, "valence_top_at": "zone-boundary point k = (0, 0.5, 1)", "distance_to_the_next_valence_band_of_its_spin_eV": 0.01, "distance_to_the_valence_top_of_the_other_spin_eV": 0.04}, "structure": {"cell": {"a": 8.138, "c": 23.971}, "sites": [["Cs", "9d", 0.5, 0, 0.5], ["Na", "3a", 0, 0, 0], ["Np", "9e", 0.5, 0, 0], ["S", "6c", 0, 0, 0.2717], ["S", "18h", 0.1554, 0.8446, 0.6072]], "relaxed_in": "r²SCAN+rVV10", "starting_structure": "a calculated one from the Alexandria database"}, "ground_state": {"method": "r²SCAN+rVV10", "program": "dft", "energy_above_hull_meV_per_atom": 32, "magnetic_order": "ferrimagnetic"}, "notes_on_the_results": {"notes": ["Electrons, whose edge lies at the zone-boundary point k = (0.5, 0, 0.5): 5.69 mₑ in the ab plane and 78 along c, with a harmonic mean of 8.23. Their density-of-states mass, that of one band with both spins which would hold as many carriers as all their valleys do, is 5.67 mₑ. At the edge's own wavevector, the next band of its spin lies 0.05 eV higher. Among the states within 0.1 eV of the edge, that vertical distance falls to zero. The other spin's edge lies about 0.12 eV higher.", "The gap of these bands, 1.10 eV, is well under HSE06's, 2.21, so their edges may be other states than the real ones, or have other shapes."], "on_the_method": {"known_error": "We have no test on magnets or on bands as narrow as its electrons' and holes', whose masses depend strongly on the functional, and whose real carriers often hop as small polarons."}}, "run_times": {"this_property": ["r²SCAN+rVV10 single point with band energies, 5 runs (15 atoms, 108 k-points, spin-polarised): from 3.8 min (bands at 39 k-points) to 6.9 min (bands at 263 k-points) on 16 vCPUs (AMD EPYC), summing to 24 min.", "BoltzTraP2, band interpolation and Boltzmann transport (15 atoms, 19 bands, 543 irreducible k-points): 9 s on 4 vCPUs (AMD EPYC).", "Together these used 6.4 vCPU-hours."]}}